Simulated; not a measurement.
{"formula": "Rb2BaH4", "space_group": "I-42d", "property": "effective masses", "method": {"name": "r²SCAN without spin–orbit coupling or phonons, as the bare bands' conductivity masses, averaged over each edge's carriers at 300 K", "program": "The DFT code and BoltzTraP2 26.3.1", "known_error": "In our tests against HSE06 with spin–orbit coupling, r²SCAN's mean masses were 8% off for the electrons of 12 semiconductors and 13% off for the holes of nine, which were mostly too light."}, "notes": ["A carrier's mass is the harmonic mean over directions.", "The distance to the next band is the least at one k-point, among the states within 0.1 eV of the edge.", "Spin–orbit coupling splits a degenerate valence top, and can make the holes' density-of-states mass lighter.", "Coordinates of k are in the reciprocal axes of the conventional cell.", "The remaining notes are on the crystal's structure and ground state.", "The gap in r²SCAN is typically 20 to 30% too narrow, by our tests."], "values": {"electron_mass_mₑ": 1.1, "electron_masses_by_direction_mₑ": {"in the ab plane": 0.99, "along c": 1.2}, "electron_density_of_states_mass_mₑ": 2.4, "effective_density_of_conduction_states_at_300_K_per_cm3": 9.3e+19, "conduction_bottom_at": "near k = (0.4, 0, 0)", "distance_to_the_next_conduction_band_eV": 0.55, "hole_mass_mₑ": 2.9, "hole_masses_by_direction_mₑ": {"in the ab plane": 4.3, "along c": 1.8}, "hole_density_of_states_mass_mₑ": 5.1, "effective_density_of_valence_states_at_300_K_per_cm3": 2.9e+20, "valence_top_at": "zone-boundary point k = (0, 0, 1)", "distance_to_the_next_valence_band_eV": 0.0}, "structure": {"cell": {"a": 8.425, "c": 8.461}, "sites": [["Rb", "8d", 0.3886, 0.25, 0.125], ["Ba", "4a", 0, 0, 0], ["H", "16e", 0.067, 0.1782, 0.2771]], "relaxed_in": "r²SCAN", "starting_structure": "a calculated one, made by putting other elements into a structure from the Materials Project or the Crystallography Open Database and relaxing it with the learned potential PET-OMat"}, "ground_state": {"method": "r²SCAN", "program": "dft", "energy_above_hull_meV_per_atom": 29, "magnetic_order": "none"}, "notes_on_the_results": {"notes": ["Two bands meet at the valence top, to within 5 meV."]}, "run_times": {"this_property": ["r²SCAN single point with band energies, 2 runs (14 atoms, 32 k-points): 10 s (bands at 1 k-point) and 15 s (bands at 27 k-points) on 4 vCPUs (Intel Xeon).", "r²SCAN single point with band energies, 4 runs (14 atoms, 32 k-points): from 11 s (bands at 320 k-points) to 23 s (bands at 253 k-points) on 16 vCPUs, summing to 69 s.", "BoltzTraP2, band interpolation and Boltzmann transport (14 atoms, 8 bands, 403 irreducible k-points): 4 s on 4 vCPUs (AMD EPYC).", "Together these used 20 vCPU-minutes."]}}